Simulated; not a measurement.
{"material": "amorphous Zr₅₃Y₃₃Hf₁₄ oxynitride with 24% N", "family": "amorphous high-κ oxides", "design": {"base": "Zr", "second": "Y", "second_percent": 33, "third": "Hf", "third_percent": 14, "fourth": null, "fourth_percent": 0, "nitrogen": 24}, "nominal_atomic_percent": {"Hf": 5.31, "N": 14.9, "O": 47.19, "Y": 12.51, "Zr": 20.09}, "method": "One cell of this glass, which learned potentials quenched from the melt and DFT then relaxed. One cell's values scatter about the glass's. Springs kept the hot anions from pairing. So fast a quench leaves more disorder than a real glass has, and the composition may really crystallise or unmix. VASP then calculated the cells in r²SCAN+rVV10 at one k-point, without spin. A cell counts as relaxed if no force is over 0.15 eV/Å. A learned potential proposes how the ions follow a strain or a field, and directions in which it slides are pinned. That can leave one cell's modulus a fifth too high. The moduli are Voigt's averages, an upper bound. Neighbours are counted within 1.32 times the cation's usual distance to its three nearest anions, and their means are over the cations. The mean bond length averages each kind of bond's median. The formation energy is from the elements' crystals and molecules, whose runs had their own cutoff and k-meshes, with no correction. The electrons' responses are plain r²SCAN's. The spectrum is of independent electrons on a finer mesh, with the empty bands raised by HSE06's shift. Tauc's line is fitted where α is 30,000 to 200,000 per cm, and no gap is given where it ends well below the cells' lowest transitions. The index is at 633 nm, from ε∞ in a finite field, with that spectrum's dispersion.", "check_against_measurements": {"summary": "Against measurements on dense films and bulk glasses of oxides and oxynitrides, this method's mean error, and its root-mean-square error in a change, were: density 1% low and 5% (45 cases); Young's modulus 18% low and 21% (29 cases); index 1% high and 3% (34 cases); dielectric constant κ 3% low and 37% (76 cases); Tauc gap 13% low and 23% (31 cases, and 1 with no value). Over amorphous materials of all sorts, they were 1% high and 2% for 50 bond lengths, and 1% high and 13% for 53 coordination numbers. No formation energy or thermal conductivity was compared.", "properties": {"density": {"bar": "met", "least_change_taken_as_resolved": "12%"}, "Young's modulus": {"bar": "missed, with an error in a change of 21% (23% among films), against a bar of 11% and 64% for predicting no change", "least_change_taken_as_resolved": "26%"}, "refractive index": {"bar": "missed, with an error in a change of 4.1% among films, against a bar of 3.5% and 19% for predicting no change", "least_change_taken_as_resolved": "7%"}, "dielectric constant κ": {"bar": "missed, with an error in a change of 37% (45% among films), against a bar of 15% and 90% for predicting no change", "least_change_taken_as_resolved": "57%"}, "Tauc gap": {"bar": "missed, with an error in a change of 23%, against a bar of 9% and 39% for predicting no change", "least_change_taken_as_resolved": "26%"}, "mean bond length": {"bar": "missed, with an error in a change of 2.7% among films, against a bar of 2% and 22% for predicting no change", "least_change_taken_as_resolved": "4%"}, "mean coordination number": {"bar": "missed, with an error in a change of 13% (15% among films), against a bar of 10% and 69% for predicting no change", "least_change_taken_as_resolved": "17%"}}}, "known_limit": "In the comparison with measurements, five of nine films with much La or Zr had a calculated κ of 1.6 to 1.8 times the measured one, though two of LaLuO₃ had a third too little. So a rise in κ that comes from adding either may not be real.", "atoms_in_the_cell": {"Hf": 5, "N": 15, "O": 47, "Y": 13, "Zr": 20}, "density_g_per_cm3": 5.765, "youngs_modulus_gpa": 120.551, "mean_coordination": 5.868, "mean_bond_length_angstrom": 2.197, "formation_energy_ev_per_atom": -3.19, "bulk_modulus_gpa": 110.328, "shear_modulus_gpa": 45.736, "failures": [], "structure_from_the_learned_potential": {"cubic_cell_side_angstrom": 11.178, "positions_angstrom": {"Hf": [[8.102, 0.608, 7.035], [4.435, 4.563, 3.738], [5.301, 1.489, 3.924], [5.574, 1.58, 9.627], [8.826, 3.294, 10.425]], "N": [[5.444, 10.808, 2.932], [1.263, 6.904, 1.104], [9.209, 2.316, 1.229], [9.929, 8.275, 0.023], [8.589, 10.908, 2.93], [3.601, 5.086, 1.913], [9.559, 5.893, 2.353], [2.164, 4.014, 7.838], [6.239, 0.396, 8.026], [4.473, 0.117, 10.439], [10.128, 5.052, 10.252], [5.201, 6.353, 6.95], [1.432, 9.358, 10.02], [3.514, 2.342, 3.156], [0.064, 4.426, 4.62]], "O": [[6.639, 2.189, 2.582], [2.182, 4.278, 10.69], [8.383, 5.706, 6.537], [7.699, 8.201, 3.705], [4.27, 6.527, 4.055], [4.912, 3.07, 8.191], [1.425, 6.593, 3.71], [5.736, 8.659, 9.835], [10.943, 9.208, 2.815], [8.307, 4.198, 4.52], [10.644, 2.251, 10.021], [5.272, 5.61, 9.852], [3.888, 8.964, 7.483], [4.489, 3.065, 10.831], [0.712, 0.927, 2.856], [0.951, 3.507, 2.033], [8.023, 4.121, 8.739], [7.376, 10.222, 0.561], [1.999, 1.634, 0.398], [7.407, 7.409, 0.631], [7.313, 1.773, 10.579], [2.133, 7.227, 6.108], [2.71, 4.3, 5.064], [1.597, 0.864, 8.84], [10.268, 1.849, 4.52], [7.905, 2.536, 6.57], [4.563, 7.701, 1.195], [2.941, 6.586, 9.104], [6.222, 5.037, 2.869], [0.24, 6.528, 8.005], [10.336, 7.589, 5.254], [10.688, 4.133, 7.249], [6.569, 0.473, 5.403], [7.722, 4.669, 0.385], [3.92, 0.628, 5.538], [8.757, 10.296, 8.453], [5.731, 9.099, 5.601], [8.888, 10.415, 5.632], [10.999, 11.01, 0.292], [5.337, 3.288, 5.2], [1.348, 2.114, 6.065], [2.629, 10.051, 1.269], [10.108, 1.347, 7.487], [8.613, 7.393, 8.65], [0.969, 10.343, 4.85], [2.889, 8.755, 3.819], [0.083, 9.498, 7.445]], "Y": [[1.031, 6.002, 10.194], [5.149, 9.731, 0.765], [7.854, 8.943, 9.985], [8.047, 3.896, 2.45], [3.492, 2.712, 6.426], [1.748, 8.361, 8.07], [2.682, 10.892, 3.303], [6.611, 4.338, 6.946], [8.794, 8.91, 1.919], [10.815, 10.851, 9.141], [9.444, 8.656, 6.969], [8.671, 6.393, 4.443], [5.782, 5.88, 0.846]], "Zr": [[0.596, 8.911, 0.684], [6.983, 10.064, 4.156], [10.375, 11.06, 4.024], [2.495, 11.122, 10.581], [11.17, 1.696, 0.921], [3.042, 7.122, 2.326], [3.073, 3.229, 1.17], [0.353, 5.42, 2.548], [9.593, 3.302, 5.692], [1.151, 2.732, 4.124], [4.833, 7.267, 8.78], [7.696, 0.894, 1.437], [4.255, 7.594, 5.713], [9.136, 6.324, 0.376], [0.933, 8.348, 4.602], [5.028, 10.633, 6.749], [3.669, 4.378, 9.346], [0.599, 2.448, 8.094], [1.238, 5.222, 6.348], [9.474, 5.601, 8.296]]}}, "structure_relaxed_by_dft": {"cubic_cell_side_angstrom": 11.167, "positions_angstrom": {"Hf": [[8.086, 0.592, 7.02], [4.439, 4.558, 3.732], [5.303, 1.471, 3.942], [5.583, 1.594, 9.605], [8.809, 3.282, 10.428]], "N": [[5.45, 10.782, 2.954], [1.243, 6.883, 1.086], [9.201, 2.331, 1.235], [9.907, 8.297, 0.043], [8.59, 10.889, 2.935], [3.592, 5.062, 1.908], [9.528, 5.908, 2.334], [2.146, 4.037, 7.819], [6.249, 0.375, 8.041], [4.477, 0.148, 10.44], [10.124, 5.034, 10.258], [5.156, 6.299, 6.939], [1.439, 9.351, 9.993], [3.49, 2.3, 3.16], [0.019, 4.434, 4.582]], "O": [[6.641, 2.196, 2.617], [2.216, 4.255, 10.666], [8.335, 5.909, 6.588], [7.716, 8.181, 3.747], [4.255, 6.511, 4.037], [4.892, 3.06, 8.161], [1.418, 6.576, 3.691], [5.715, 8.674, 9.822], [10.948, 9.189, 2.825], [8.254, 4.205, 4.637], [10.619, 2.237, 9.99], [5.284, 5.623, 9.836], [3.867, 8.926, 7.466], [4.552, 3.101, 10.829], [0.73, 0.912, 2.841], [0.949, 3.5, 2.019], [8.025, 4.109, 8.709], [7.36, 10.212, 0.592], [1.989, 1.65, 0.365], [7.378, 7.414, 0.627], [7.315, 1.761, 10.568], [2.127, 7.213, 6.089], [2.681, 4.287, 5.03], [1.62, 0.888, 8.806], [10.239, 1.844, 4.432], [7.889, 2.516, 6.566], [4.542, 7.674, 1.175], [2.94, 6.576, 9.096], [6.219, 5.032, 2.871], [0.227, 6.532, 8.001], [10.368, 7.57, 5.277], [10.659, 4.149, 7.226], [6.55, 0.463, 5.426], [7.717, 4.65, 0.402], [3.907, 0.628, 5.553], [8.76, 10.29, 8.431], [5.744, 9.076, 5.631], [8.882, 10.378, 5.622], [11.003, 11.002, 0.271], [5.319, 3.278, 5.188], [1.294, 2.157, 6.042], [2.657, 10.059, 1.256], [10.088, 1.384, 7.428], [8.637, 7.385, 8.776], [0.992, 10.336, 4.855], [2.9, 8.738, 3.801], [0.057, 9.474, 7.437]], "Y": [[1.051, 5.96, 10.169], [5.123, 9.708, 0.763], [7.825, 8.992, 9.984], [8.057, 3.905, 2.506], [3.472, 2.71, 6.409], [1.73, 8.336, 8.05], [2.691, 10.888, 3.302], [6.65, 4.357, 6.865], [8.772, 8.87, 1.935], [10.814, 10.85, 9.105], [9.409, 8.591, 6.985], [8.71, 6.381, 4.472], [5.777, 5.853, 0.84]], "Zr": [[0.584, 8.902, 0.664], [6.997, 10.04, 4.185], [10.379, 11.033, 4.026], [2.496, 11.118, 10.554], [11.164, 1.695, 0.927], [3.03, 7.099, 2.312], [3.11, 3.194, 1.148], [0.331, 5.412, 2.518], [9.619, 3.211, 5.701], [1.166, 2.736, 4.09], [4.827, 7.269, 8.765], [7.691, 0.895, 1.462], [4.251, 7.581, 5.698], [9.105, 6.34, 0.346], [0.941, 8.34, 4.583], [5.008, 10.61, 6.771], [3.701, 4.387, 9.314], [0.605, 2.485, 8.107], [1.215, 5.238, 6.295], [9.457, 5.597, 8.303]]}}, "run_times": ["melt and quench on the learned potential PET-MAD-S 1.6 (with VASP's single points, to correct its pressure), 6 runs (98 to 103 atoms): 4,940 to 7,031 s each on 4 vCPUs (Intel Xeon).", "r²SCAN+rVV10 relaxation in VASP, 6 runs (98 to 103 atoms): 273 to 927 s each on 16 vCPUs (AMD EPYC, Intel Xeon).", "r²SCAN response to a field in VASP, 4 runs (98 to 103 atoms): 1,644 to 2,558 s each on 16 vCPUs (AMD EPYC, Intel Xeon).", "r²SCAN+rVV10 force constants in VASP, 4 runs (98 to 103 atoms): 265 to 710 s each on 16 vCPUs (AMD EPYC, Intel Xeon).", "r²SCAN+rVV10 elastic constants in VASP, with no result: 838 s on 16 vCPUs (Intel Xeon).", "HSE06 levels in VASP, 4 runs (98 to 103 atoms): 182 to 406 s each on 16 vCPUs (AMD EPYC, Intel Xeon).", "r²SCAN optical spectrum in VASP, 4 runs (98 to 103 atoms): 357 to 564 s each on 16 vCPUs (AMD EPYC).", "r²SCAN+rVV10 elastic constants in VASP, 5 runs (98 to 103 atoms): 934 to 1,344 s each on 16 vCPUs (AMD EPYC, Intel Xeon)."]}